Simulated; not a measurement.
{"series": "Core levels after a step on bare Al(111): first MCl₅ dissociates at its bond to Cl; and in this step the fragment gives Cl to the face", "what_changes": "the central atom M", "about": "These values are gathered from the members' own records, and the series may have further members that aren't given here. A pair of members is compared in the methods that have both. The methods disagree on it if two put it in opposite orders, each by more than any stated margin, and it's otherwise too close to tell if one is within that margin. Signs are counted likewise. A percentage is null where the mean size is within the margin. Agreement between methods doesn't show that they're right.", "quantities": [{"quantity": "Cl 2p3/2 binding energy from the Fermi level, in eV", "methods_and_checks": ["Plane-wave PAW DFT in VASP 6.6.1, as the difference of total energies with and without a core hole, corrected on a surface for the hole's periodic images. Each functional takes the same structure, which r²SCAN+rVV10 in our DFT code relaxed, mostly from a learned potential's proposal. Each element's binding energies are tied to one measured line, so the functionals' agreement on their size shows little, and it's their changes between members that test them. The runs have a frozen core, and on our test molecules r²SCAN's 2p shifts of Al, Si, P and S were on average 6 to 7% larger than all-electron PySCF's, by up to 0.6 eV, and some metals' were off by as large a share or more. A small shift whose initial- and final-state parts nearly cancel can be off by a larger one. A member with unlike atoms of an element gives the sort that its note names. Unless the quantity names an element, that atom can be of another element from one member to the next, as the one that binds comes first. Outside metals each face has its own zero, its vacuum level, so a change of binding energy between faces includes that of their potentials, and spectra wouldn't show it as it stands. Members can differ in their site and coverage, and their own records have the known errors."], "members": [{"member": "Mo", "note": "2p3/2 of Cl, bonded to 2 Al of the surface; its own record has a doubt; its sort is unchecked against measurements", "r²SCAN": 199.18, "RPBE": 199.13, "PBEsol": 199.17}, {"member": "W", "note": "2p3/2 of Cl, bonded to 2 Al of the surface; its sort is unchecked against measurements", "r²SCAN": 199.1, "RPBE": 199.08, "PBEsol": 199.12}], "agreement": {"margin": 0.1, "all methods": {"on_each_member's_sign": {"agree": 2, "disagree": 0}, "on_each_pair's_order": {"agree": 0, "disagree": 0, "too_close_to_tell": 1}}, "RPBE against r²SCAN": {"on_each_member's_sign": {"agree": 2, "disagree": 0}, "on_each_pair's_order": {"agree": 0, "disagree": 0, "too_close_to_tell": 1}, "mean_difference": -0.035, "mean_absolute_difference_as_percent_of_the_mean_size": 0.0, "mean_absolute_difference_in_changes_between_members_as_percent_of_their_mean_size": null}, "PBEsol against r²SCAN": {"on_each_member's_sign": {"agree": 2, "disagree": 0}, "on_each_pair's_order": {"agree": 0, "disagree": 0, "too_close_to_tell": 1}, "mean_difference": 0.005, "mean_absolute_difference_as_percent_of_the_mean_size": 0.0, "mean_absolute_difference_in_changes_between_members_as_percent_of_their_mean_size": null}}}, {"quantity": "shift from the substrate's own line, of a surface atom that the species has changed, in eV", "methods_and_checks": ["Plane-wave PAW DFT in VASP 6.6.1, as the difference of total energies with and without a core hole, corrected on a surface for the hole's periodic images. Each functional takes the same structure, which r²SCAN+rVV10 in our DFT code relaxed, mostly from a learned potential's proposal. Each element's binding energies are tied to one measured line, so the functionals' agreement on their size shows little, and it's their changes between members that test them. The runs have a frozen core, and on our test molecules r²SCAN's 2p shifts of Al, Si, P and S were on average 6 to 7% larger than all-electron PySCF's, by up to 0.6 eV, and some metals' were off by as large a share or more. A small shift whose initial- and final-state parts nearly cancel can be off by a larger one. A member with unlike atoms of an element gives the sort that its note names. Unless the quantity names an element, that atom can be of another element from one member to the next, as the one that binds comes first. Outside metals each face has its own zero, its vacuum level, so a change of binding energy between faces includes that of their potentials, and spectra wouldn't show it as it stands. Members can differ in their site and coverage, and their own records have the known errors."], "members": [{"member": "Mo", "note": "2p3/2 of surface Al bonded to 5 Al, and to Cl and Mo of the species; its own record has a doubt; its sort is unchecked against measurements", "r²SCAN": 0.4, "RPBE": 0.41, "PBEsol": 0.43}, {"member": "W", "note": "2p3/2 of surface Al bonded to 3 Al, and to 2 Cl and W of the species; its sort is unchecked against measurements", "r²SCAN": 0.65, "RPBE": 0.66, "PBEsol": 0.66}], "agreement": {"margin": 0.1, "all methods": {"on_each_member's_sign": {"agree": 2, "disagree": 0}, "on_each_pair's_order": {"agree": 1, "disagree": 0}}, "RPBE against r²SCAN": {"on_each_member's_sign": {"agree": 2, "disagree": 0}, "on_each_pair's_order": {"agree": 1, "disagree": 0}, "mean_difference": 0.01, "mean_absolute_difference_as_percent_of_the_mean_size": 1.9, "mean_absolute_difference_in_changes_between_members_as_percent_of_their_mean_size": 0.0}, "PBEsol against r²SCAN": {"on_each_member's_sign": {"agree": 2, "disagree": 0}, "on_each_pair's_order": {"agree": 1, "disagree": 0}, "mean_difference": 0.02, "mean_absolute_difference_as_percent_of_the_mean_size": 3.8, "mean_absolute_difference_in_changes_between_members_as_percent_of_their_mean_size": 8.0}}}]}